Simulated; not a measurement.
{"formula": "CeIBr3", "space_group": "C2/m", "property": "spin–orbit splittings at the band edges", "method": {"name": "r²SCAN with spin–orbit coupling", "program": "dft", "known_error": "In our tests on 11 semiconductors with no atom heavier than tellurium, r²SCAN's split-off energies were typically 5% under the measured ones (in Carrier and Wei, arXiv:cond-mat/0403409), while its gaps are usually too narrow, and its spin splittings have had only one test against measurement (Sakano et al., arXiv:1205.3005)."}, "notes": ["The bands, and so the gap, were made self-consistent with spin–orbit coupling, with no atom moved.", "The crystal has an inversion, which with time reversal keeps every level twofold, so no band's spins are split.", "Coordinates of k are in the reciprocal axes of the conventional cell.", "The remaining notes are on the crystal's structure and ground state.", "r²SCAN leaves the 4f electron of trivalent Ce at the Fermi level, which can make an insulator a metal. A partly filled 4f shell has several states in r²SCAN, and a calculation can end in one that is up to 0.1 eV per atom above the lowest.", "With spin–orbit coupling a gap in r²SCAN+rVV10 is usually too narrow, so it needn't be nearer the real one than the gap without."], "caution": "The crystal's structure or ground state is in some doubt; see the notes after the results.", "structure": {"cell": {"a": 11.149, "b": 8.845, "c": 7.371, "beta": 94.44}, "sites": [["Ce", "4i", 0.1952, 0, 0.4444], ["I", "4i", 0.3355, 0, 0.1285], ["Br", "4i", 0.0534, 0, 0.7475], ["Br", "8j", 0.1344, 0.3091, 0.3473]], "relaxed_in": "r²SCAN+rVV10", "starting_structure": "a calculated one, made by putting other elements into a structure from the Materials Project or the Crystallography Open Database and relaxing it with the learned potential PET-OMat"}, "values": {"r²SCAN_gap_without_the_coupling_eV": 0.86, "r²SCAN_gap_with_the_coupling_eV": 0.63, "valence_top_at": "near k = (0.28, 0, −0.15)", "conduction_bottom_at": "near k = (0.67, 0, −0.25)", "valence_spin_splitting_meV": 0, "valence_spin_splitting_coefficient_α_eV_Å": 0, "conduction_spin_splitting_meV": 0, "conduction_spin_splitting_coefficient_α_eV_Å": 0}, "ground_state": {"method": "r²SCAN+rVV10", "program": "dft", "energy_above_hull_meV_per_atom": 123, "magnetic_order": "none"}, "notes_on_the_results": {"notes": ["Without the coupling, neither edge is a threefold level that lies clear of the other bands, so no split-off energy is given.", "The remaining notes are on the crystal's structure and ground state.", "At its size, the gap in r²SCAN+rVV10 is typically 20 to 40% too narrow, by our tests, and can be under half the real one.", "Its Ce comes out tetravalent, with no moment, which is doubtful in a compound without N, O, F or Cl: in our tests Ce was trivalent in all 30 such compounds that had a gap and a measured structure, though most of their formulas ask for that. So the real crystal, if it exists, may have moments on Ce, and then a narrower gap or none, whatever the method's usual error."]}, "run_times": {"this_property": ["r²SCAN single point, 2 runs (10 atoms): 8 s (24 k-points) and 26 s (135 k-points) on 4 vCPUs (Intel Xeon).", "r²SCAN single point with band energies, 2 runs (10 atoms, 72 k-points): 11 s (bands at 120 k-points) and 15 s (bands at 43 k-points) on 16 vCPUs.", "r²SCAN single point with band energies (10 atoms, 72 k-points, bands at 30 k-points): 36 s on 4 vCPUs (Intel Xeon).", "r²SCAN+SOC single point with band energies (10 atoms, 45 k-points, with a search for the band edges over many further k-points): 22 s on 16 vCPUs (Intel Xeon).", "Together these used 17 vCPU-minutes."]}}